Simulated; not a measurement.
{"formula": "KH3Se2O6", "space_group": "Pbcn", "property": "the band gap in LAK, TASK, mTASK or HLE17, semilocal stand-ins for a hybrid", "method": {"name": "a meta-GGA made for gaps, starting from the crystal as relaxed in r²SCAN+rVV10", "program": "VASP 6.6.1", "settings": {"functional": "LAK"}, "run_in": "LAK", "in_general": "Each meta-GGA is self-consistent on the ground state's structure and magnetic order, without spin–orbit coupling. Against measured gaps, our mean signed errors for s–p semiconductors and for insulators over 4.5 eV were: TASK +0.1 and −0.5 eV, mTASK +0.4 and +0.5, LAK −0.2 and −2.4, HLE17 −0.3 and −1.7, and r²SCAN −0.6 and −2.5. All were low for oxides with empty d shells, and TASK averaged −0.7 in oxides and fluorides. VASP gives the levels, and our own scripts find the band edges. Any check in GPAW calls Libxc through a wrapper of our own for LAK and HLE17, and makes some of its PAW files afresh.", "caveats": ["In the real crystal, the H of each of the shortest hydrogen bonds lies in one of two places at random. Here it lies midway between them."]}, "structure": {"cell": {"a": 15.927, "b": 6.075, "c": 6.246}, "sites": [["K", "4c", 0, 0.1815, 0.25], ["H", "4c", 0, 0.62, 0.25], ["H", "8d", 0.1751, 0.0649, 0.5356], ["Se", "8d", 0.1505, 0.3208, 0.7971], ["O", "8d", 0.0638, 0.3894, 0.6443], ["O", "8d", 0.1124, 0.1091, 0.9359], ["O", "8d", 0.2103, 0.1889, 0.5973]], "relaxed_in": "r²SCAN+rVV10", "starting_structure": "a calculated one from the Materials Project"}, "values": {"band_gap_in_LAK_in_eV": 5.13, "excess_of_the_least_direct_gap_over_the_band_gap_in_LAK_in_eV": 0}, "notes_on_the_results": {"notes": ["Band gap in LAK, by VASP, on the structure that r²SCAN+rVV10 gave: 5.13 eV, direct, at Γ.", "Band gap in r²SCAN+rVV10 itself, by our DFT code in the ground state: 5.02 eV, direct, at Γ."]}, "run_times": {"this_calculation": ["VASP, LAK ground state and band-edge search (48 atoms, 18 k-points): 14 min on 16 vCPUs (Intel Xeon)."]}}